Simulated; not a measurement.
{"material": "amorphous Ta₀.₆Si₀.₄O₂.₃ on Si₃Ge", "family": "amorphous insulators on silicon, germanium and other cubic channels", "design": {"channel": "Si3Ge", "host": "Ta", "guest": "Si", "share": 0.4, "nitrogen": 0}, "what": "one cell of amorphous Ta₀.₆Si₀.₄O₂.₃", "formula": "Ta18O69Si12", "method": "Quenched from the melt with the learned potential PET-MAD, which also gave the vibrations, and relaxed with its cell in r²SCAN (our DFT code). The gap with vibrations is from one snapshot, so its difference from the gap at rest is noisy. A gap is at Γ. It passes over one filled level for every 20 anions, and up to as many empty ones that are spread over fewer than ten atoms. The optical permittivity is from r²SCAN in VASP.", "check_against_measurements": {"summary": "This method failed its check, against internal photoemission from one group on 12 channels and photoemission from seven groups on silicon. Between channels, a change in the insulator's conduction edge over the channel's valence edge was 0.68 eV off (root mean square), where 0.5 was allowed and predicting no change gives 0.70. A change of insulator was 0.69 eV off for electrons, against 0.64, and 0.87 for holes, against 0.92. Without silica, both were about twice as far off as predicting no change. Against internal photoemission, the conduction edges of insulators other than silica lay 0.5 eV too low on silicon, on average, and 0.5 eV too high on germanium. Barriers for holes were 0.7 eV too high on average, and Al₂O₃'s and HfO₂'s on silicon 0.9 to 2.3 eV too high. Nine of the alloy channels weren't compared, SiGe among them. The channel's gap, which the barrier for electrons subtracts, is unchecked, as are the density, the permittivity and the bonds.", "properties": {}}, "caveats": ["By our own rule, a cell is partly crystallised if its cations' strongest Bragg peak is over half a perfect crystal's. Glassy ones have 0.15 to 0.4 of it, and some lie between.", "The hybrid's gaps of these glasses can miss those of real films by about 2 eV either way. Silica's is 9.9 eV against a measured 8.9 (Afanas'ev and Stesmans, 2000)."], "quench_ps": 13.8, "partly_crystallised": false, "density_g_cm3": 5.161, "optical_permittivity_zz": 3.125, "gap_ev": {"r2scan": 4.243, "hse06": 5.321, "dielectric_dependent_pbe0": 6.757, "dielectric_dependent_pbe0_with_vibrations": 6.324}, "cations": {"Si": {"anions_around": 4.0, "median_bond_angstrom": 1.622}, "Ta": {"anions_around": 5.222, "median_bond_angstrom": 1.924}}, "largest_force_left_ev_angstrom": 0.035, "structure_from_learned_potential": {"lattice_angstrom": [[11.413, 0.0, 0.0], [0.0, 11.413, 0.0], [0.0, 0.0, 11.413]], "sites_fractional": [["Si", 0.1698, 0.584, 0.5181], ["O", 0.0592, 0.0772, 0.8445], ["O", 0.1568, 0.9433, 0.5343], ["O", 0.6693, 0.7092, 0.5614], ["Si", 0.3772, 0.1883, 0.462], ["Ta", 0.9154, 0.756, 0.7919], ["Ta", 0.5251, 0.7866, 0.5406], ["Ta", 0.8964, 0.0749, 0.8734], ["O", 0.9001, 0.5852, 0.1003], ["O", 0.1766, 0.5104, 0.91], ["O", 0.214, 0.7419, 0.7906], ["Ta", 0.915, 0.4442, 0.4632], ["O", 0.2507, 0.5502, 0.6315], ["O", 0.4776, 0.266, 0.1065], ["O", 0.0541, 0.5085, 0.5267], ["Ta", 0.9225, 0.8403, 0.2951], ["Ta", 0.4003, 0.4887, 0.4256], ["O", 0.4549, 0.1573, 0.3491], ["Si", 0.8152, 0.3592, 0.9139], ["O", 0.1083, 0.3316, 0.7514], ["O", 0.0514, 0.8506, 0.2012], ["O", 0.4725, 0.6021, 0.5062], ["O", 0.9032, 0.1614, 0.725], ["O", 0.3383, 0.2039, 0.8054], ["O", 0.8725, 0.2556, 0.19], ["Si", 0.5193, 0.5743, 0.1684], ["O", 0.3913, 0.3314, 0.4817], ["O", 0.2474, 0.5411, 0.4051], ["Ta", 0.2615, 0.593, 0.7941], ["Si", 0.0683, 0.8335, 0.5384], ["Si", 0.6302, 0.3755, 0.7257], ["O", 0.6074, 0.2037, 0.9253], ["O", 0.4926, 0.5019, 0.0507], ["O", 0.1578, 0.9548, 0.0343], ["Si", 0.1539, 0.0849, 0.5387], ["Si", 0.3706, 0.0935, 0.7197], ["O", 0.8451, 0.2239, 0.94], ["Ta", 0.194, 0.8075, 0.1027], ["O", 0.4722, 0.7072, 0.1812], ["O", 0.0059, 0.7985, 0.6625], ["Ta", 0.156, 0.1103, 0.0937], ["O", 0.2884, 0.8231, 0.2356], ["O", 0.6313, 0.4994, 0.6544], ["O", 0.0207, 0.1302, 0.5276], ["O", 0.6528, 0.1248, 0.1834], ["O", 0.7125, 0.3964, 0.0095], ["Ta", 0.3877, 0.82, 0.8374], ["O", 0.425, 0.1205, 0.5814], ["O", 0.9597, 0.0744, 0.0457], ["O", 0.1462, 0.7216, 0.502], ["O", 0.4091, 0.6377, 0.8374], ["O", 0.8076, 0.4829, 0.3428], ["Ta", 0.0395, 0.5279, 0.0125], ["O", 0.4877, 0.9447, 0.2274], ["O", 0.4264, 0.7858, 0.6636], ["Ta", 0.5982, 0.0378, 0.9137], ["Si", 0.7269, 0.6026, 0.6359], ["O", 0.1319, 0.6567, 0.0864], ["O", 0.3202, 0.803, 0.991], ["O", 0.8907, 0.899, 0.8598], ["O", 0.451, 0.8023, 0.3952], ["O", 0.7796, 0.7784, 0.2298], ["O", 0.8369, 0.552, 0.5677], ["O", 0.8586, 0.9999, 0.2562], ["O", 0.0523, 0.4037, 0.124], ["O", 0.1752, 0.2266, 0.9834], ["Ta", 0.1676, 0.2056, 0.8133], ["O", 0.3304, 0.9653, 0.7768], ["Si", 0.8978, 0.1739, 0.586], ["Si", 0.4304, 0.8211, 0.2556], ["O", 0.9602, 0.8703, 0.4545], ["Ta", 0.8141, 0.6116, 0.2324], ["O", 0.6569, 0.5774, 0.19], ["Ta", 0.4805, 0.1113, 0.1855], ["O", 0.2158, 0.1159, 0.6636], ["O", 0.7588, 0.3739, 0.7856], ["O", 0.5374, 0.8732, 0.8742], ["Ta", 0.5542, 0.3532, 0.9872], ["O", 0.8747, 0.3075, 0.5421], ["O", 0.7493, 0.0234, 0.9948], ["Ta", 0.8158, 0.1051, 0.1414], ["O", 0.4601, 0.4954, 0.2759], ["O", 0.7237, 0.0404, 0.7696], ["O", 0.0848, 0.1903, 0.2205], ["O", 0.0092, 0.367, 0.3458], ["O", 0.2412, 0.1468, 0.4445], ["O", 0.6191, 0.2572, 0.6459], ["O", 0.3026, 0.1041, 0.1612], ["Si", 0.0036, 0.3073, 0.2193], ["O", 0.7781, 0.6711, 0.7532], ["O", 0.5133, 0.0744, 0.7611], ["Ta", 0.6386, 0.0864, 0.6358], ["O", 0.5887, 0.9419, 0.5605], ["O", 0.527, 0.3912, 0.8248], ["O", 0.9415, 0.6734, 0.3289], ["O", 0.7802, 0.1013, 0.546], ["O", 0.9923, 0.6646, 0.8939], ["O", 0.4847, 0.0407, 0.0266], ["O", 0.9304, 0.4384, 0.9217]]}, "structure_after_r2scan": {"lattice_angstrom": [[12.056, -0.469, 0.198], [-0.469, 11.001, 0.02], [0.198, 0.02, 11.418]], "sites_fractional": [["Si", 0.1781, 0.5971, 0.4927], ["O", 0.0669, 0.1462, 0.879], ["O", 0.1354, 0.9582, 0.5697], ["O", 0.6735, 0.7154, 0.5525], ["Si", 0.3694, 0.1795, 0.4706], ["Ta", 0.914, 0.7641, 0.7895], ["Ta", 0.5314, 0.7795, 0.5407], ["Ta", 0.9153, 0.0998, 0.8656], ["O", 0.8786, 0.5703, 0.1042], ["O", 0.1325, 0.549, 0.89], ["O", 0.2268, 0.7333, 0.7553], ["Ta", 0.9177, 0.4688, 0.4393], ["O", 0.2576, 0.5511, 0.5961], ["O", 0.5106, 0.267, 0.1239], ["O", 0.059, 0.5245, 0.5024], ["Ta", 0.9239, 0.8203, 0.3115], ["Ta", 0.3842, 0.4884, 0.4391], ["O", 0.4578, 0.1577, 0.3661], ["Si", 0.8085, 0.3685, 0.8978], ["O", 0.2225, 0.3863, 0.775], ["O", 0.0505, 0.8426, 0.2199], ["O", 0.4812, 0.5941, 0.5101], ["O", 0.9305, 0.1739, 0.7098], ["O", 0.3551, 0.1847, 0.7927], ["O", 0.8774, 0.2276, 0.1801], ["Si", 0.5068, 0.5586, 0.179], ["O", 0.3778, 0.3267, 0.4986], ["O", 0.2559, 0.5584, 0.3817], ["Ta", 0.2468, 0.5702, 0.7725], ["Si", 0.0725, 0.8276, 0.5475], ["Si", 0.633, 0.3712, 0.7173], ["O", 0.6047, 0.1998, 0.9273], ["O", 0.4894, 0.4945, 0.0536], ["O", 0.1633, 0.9747, 0.064], ["Si", 0.1394, 0.1027, 0.5425], ["Si", 0.3984, 0.0707, 0.7219], ["O", 0.8428, 0.2341, 0.9295], ["Ta", 0.1873, 0.8101, 0.1181], ["O", 0.4644, 0.6942, 0.1943], ["O", 0.0181, 0.7608, 0.666], ["Ta", 0.2027, 0.1346, 0.1101], ["O", 0.2875, 0.8071, 0.239], ["O", 0.6416, 0.4971, 0.6427], ["O", 0.0195, 0.1394, 0.5001], ["O", 0.6577, 0.1137, 0.2125], ["O", 0.7136, 0.4085, 0.9954], ["Ta", 0.3699, 0.8007, 0.8382], ["O", 0.399, 0.0979, 0.5828], ["O", 0.909, 0.0402, 0.026], ["O", 0.161, 0.7413, 0.4894], ["O", 0.3779, 0.6166, 0.8433], ["O", 0.7856, 0.4566, 0.3438], ["Ta", 0.014, 0.5465, 0.0037], ["O", 0.481, 0.9378, 0.2382], ["O", 0.4505, 0.7764, 0.6747], ["Ta", 0.5879, 0.0241, 0.9298], ["Si", 0.7336, 0.6109, 0.6217], ["O", 0.1127, 0.6578, 0.098], ["O", 0.2881, 0.8015, 0.9863], ["O", 0.9055, 0.9276, 0.8113], ["O", 0.4403, 0.7944, 0.4083], ["O", 0.7788, 0.7568, 0.259], ["O", 0.84, 0.568, 0.5514], ["O", 0.86, 0.9752, 0.2636], ["O", 0.0312, 0.3986, 0.0864], ["O", 0.2456, 0.2355, 0.9846], ["Ta", 0.2079, 0.228, 0.8154], ["O", 0.3265, 0.9509, 0.771], ["Si", 0.9123, 0.1878, 0.5718], ["Si", 0.4206, 0.8077, 0.2685], ["O", 0.967, 0.8507, 0.4666], ["Ta", 0.7898, 0.5869, 0.2354], ["O", 0.6387, 0.5646, 0.1985], ["Ta", 0.499, 0.1115, 0.2063], ["O", 0.17, 0.1684, 0.6642], ["O", 0.7553, 0.3665, 0.7709], ["O", 0.5097, 0.8629, 0.8906], ["Ta", 0.5628, 0.354, 0.9856], ["O", 0.8959, 0.3258, 0.5318], ["O", 0.7026, 0.9916, 0.0266], ["Ta", 0.8036, 0.0714, 0.15], ["O", 0.447, 0.4766, 0.2888], ["O", 0.7284, 0.05, 0.7837], ["O", 0.0921, 0.2084, 0.1992], ["O", 0.9938, 0.3851, 0.3136], ["O", 0.2383, 0.1404, 0.4456], ["O", 0.6185, 0.2483, 0.6371], ["O", 0.3237, 0.1222, 0.1943], ["Si", 0.9967, 0.3061, 0.1961], ["O", 0.7808, 0.677, 0.7429], ["O", 0.5254, 0.0562, 0.7565], ["Ta", 0.6626, 0.0826, 0.6441], ["O", 0.5999, 0.9452, 0.5583], ["O", 0.5386, 0.3866, 0.8208], ["O", 0.9292, 0.6414, 0.3334], ["O", 0.7955, 0.1074, 0.5484], ["O", 0.969, 0.7054, 0.9212], ["O", 0.4802, 0.0436, 0.0442], ["O", 0.9148, 0.4646, 0.8936]]}, "run_times": ["r²SCAN and HSE06 on the channel's crystal in our DFT code (8 atoms): 120 s on 16 vCPUs (Intel Xeon).", "melt, quench and vibrations of the glass with PET-MAD, 6 runs (99 atoms): 1,942 to 2,043 s each on 4 vCPUs (AMD EPYC).", "r²SCAN relaxation of the glass in our DFT code, 6 runs (99 atoms): 217 to 488 s each on 16 vCPUs (AMD EPYC, Intel Xeon).", "levels of the glass in our DFT code, once with HSE06 and twice with dielectric-dependent PBE0, 6 runs (99 atoms): 219 to 528 s each on 16 vCPUs (AMD EPYC, Intel Xeon).", "melt and quench of the insulator on the channel with PET-MAD, 10 runs (226 atoms): 514 to 2,486 s each on 16 vCPUs (AMD EPYC, Intel Xeon).", "r²SCAN relaxation of the stack in our DFT code, 10 runs (226 atoms): 170 to 491 s each on 16 vCPUs (AMD EPYC, Intel Xeon)."]}